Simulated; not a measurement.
{"formula": "BaZnSnS4", "space_group": "Fdd2", "property": "effective masses", "method": {"name": "r²SCAN+rVV10 without spin–orbit coupling or phonons, as the bare bands' conductivity masses, averaged over each edge's carriers at 300 K", "program": "The DFT code and BoltzTraP2 26.3.1", "known_error": "In our tests against HSE06 with spin–orbit coupling, r²SCAN's mean masses were 8% off for the electrons of 12 semiconductors and 13% off for the holes of nine, which were mostly too light."}, "notes": ["A carrier's mass is the harmonic mean over directions.", "The distance to the next band is the least at one k-point, among the states within 0.1 eV of the edge.", "A density-of-states mass gives the effective density of states at 300 K, and can lie under the conductivity mass where a band isn't parabolic.", "Spin–orbit coupling on its heavy atoms can change the masses markedly.", "The remaining notes are on the crystal's structure and ground state.", "The gap in r²SCAN+rVV10 is typically 20 to 30% too narrow, by our tests."], "structure": {"cell": {"a": 21.391, "b": 21.868, "c": 12.689}, "sites": [["Ba", "8a", 0, 0, 0.0034], ["Ba", "8a", 0, 0, 0.5], ["Ba", "16b", 0.001, 0.2482, 0.0019], ["Zn", "16b", 0.0723, 0.1253, 0.2143], ["Zn", "16b", 0.1115, 0.1246, 0.7501], ["Sn", "16b", 0.0701, 0.375, 0.2917], ["Sn", "16b", 0.1132, 0.3757, 0.752], ["S", "16b", 0.0277, 0.3759, 0.6327], ["S", "16b", 0.0327, 0.124, 0.8718], ["S", "16b", 0.0457, 0.1261, 0.3886], ["S", "16b", 0.0482, 0.3742, 0.1083], ["S", "16b", 0.1248, 0.4573, 0.3776], ["S", "16b", 0.1263, 0.4569, 0.8791], ["S", "16b", 0.125, 0.0431, 0.1294], ["S", "16b", 0.1245, 0.0432, 0.6266]], "relaxed_in": "r²SCAN+rVV10", "starting_structure": "a measured one from the Crystallography Open Database"}, "values": {"electron_mass_mₑ": 0.67, "electron_masses_by_direction_mₑ": {"along c": 0.48, "along b": 0.81, "along a": 0.85}, "electron_density_of_states_mass_mₑ": 0.58, "effective_density_of_conduction_states_at_300_K_per_cm3": 1.1e+19, "conduction_bottom_at": "Γ", "distance_to_the_next_conduction_band_eV": 0.03, "hole_mass_mₑ": 1.5, "hole_masses_by_direction_mₑ": {"along b": 0.74, "along c": 2.0, "along a": 5.0}, "hole_density_of_states_mass_mₑ": 2.4, "effective_density_of_valence_states_at_300_K_per_cm3": 9.3e+19, "valence_top_at": "Γ", "distance_to_the_next_valence_band_eV": 0.0}, "ground_state": {"method": "r²SCAN+rVV10", "program": "dft", "energy_above_hull_meV_per_atom": 10, "magnetic_order": "none"}, "run_times": {"this_property": ["r²SCAN+rVV10 single point with band energies, 7 runs (56 atoms, 2×2×2 k-mesh): from 21 s (bands at 1 k-point) to 12 min (bands at 320 k-points) on 16 vCPUs (AMD EPYC), summing to 39 min.", "BoltzTraP2, band interpolation and Boltzmann transport (56 atoms, 22 bands, 376 irreducible k-points): 6 s on 4 vCPUs (AMD EPYC).", "Together these used 10 vCPU-hours."]}}